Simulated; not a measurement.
{"formula": "SrLa2As3", "space_group": "P-3m1", "property": "electric field gradients and quadrupole couplings", "method": {"name": "r²SCAN+rVV10", "program": "dft", "known_error": "In our tests on 74 crystals, 83 quadrupole couplings of various elements lay typically 10% from the measured ones, and within 25% four times in five, though small ones can be far off."}, "notes": ["The gradients are for atoms at rest. Vzz is the tensor's principal value of largest size. A coupling is the size of eQVzz/h, for the isotope's tabulated quadrupole moment Q (Stone, IAEA, INDC(NDS)-0833, 2021). A site's number counts its element's sites in the structure's order."], "caution": "Some of these results are doubtful; see the notes after them.", "values": {"sites": {"Sr": {"Vzz_1e21_V_per_m2": -1.25, "asymmetry": 0.0, "isotope": "87Sr", "quadrupole_coupling_size_MHz": 9.19, "highest_NQR_line_MHz": 1.53}, "La": {"Vzz_1e21_V_per_m2": 1.66, "asymmetry": 0.0, "isotope": "139La", "quadrupole_coupling_size_MHz": 8.25, "highest_NQR_line_MHz": 1.77}, "As1": {"Vzz_1e21_V_per_m2": 1.89, "asymmetry": 0.0, "Vzz_axis": "along c", "isotope": "75As", "quadrupole_coupling_size_MHz": 14.2, "highest_NQR_line_MHz": 7.12}, "As2": {"Vzz_1e21_V_per_m2": 0.03}}}, "structure": {"cell": {"a": 4.395, "c": 10.79}, "sites": [["Sr", "1a", 0, 0, 0], ["La", "2d", "1/3", "2/3", 0.3319], ["As", "1b", 0, 0, 0.5], ["As", "2d", "1/3", "2/3", 0.8214]], "relaxed_in": "r²SCAN+rVV10", "starting_structure": "a calculated one from the Alexandria database"}, "ground_state": {"method": "r²SCAN+rVV10", "program": "dft", "energy_above_hull_meV_per_atom": 103, "magnetic_order": "none"}, "notes_on_the_results": {"notes": ["At As2, a coarser mesh of k-points changes the gradient by 108%.", "By Löwdin's projections, As1's p orbital along the axis of Vzz holds 1.27 electrons, and the two across it 1.31 each on average; As2's p orbital along the axis of Vzz holds 1.31 electrons, and the two across it 1.30 each on average. These counts move charge from anions to cations, so they compare only between sites with like neighbours, and to about 0.03 electron. In our tests an imbalance of under 0.2 electron followed the gradient poorly.", "At Sr and La, a coarser mesh of k-points may change the gradient by up to a quarter, or by 0.04 × 10²¹ V/m² where it is small.", "At As2 the asymmetry comes out as 0.00, with Vzz along c, and 75As's coupling and highest NQR line as 0.252 and 0.126 MHz. Only Vzz is given as a value, and it shows only that the gradient is near zero, since in a metal so small a one may be mostly the k-mesh's noise."]}, "run_times": {"this_property": ["r²SCAN+rVV10 single point with electric field gradients, 2 runs (6 atoms): 12 s (1,125 k-points) and 21 s (2,888 k-points) on 16 vCPUs (Intel Xeon).", "r²SCAN+rVV10 single point (6 atoms, 605 k-points): 32 s on 4 vCPUs (Intel Xeon).", "Together these used 11 vCPU-minutes."]}}